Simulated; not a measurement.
{"formula": "La(CN2)F", "space_group": "Cmcm", "property": "core-level shift in X-ray photoemission", "of": {"line": "N 1s", "reference": "TiN, in space group 225"}, "method": {"name": "r²SCAN without spin–orbit coupling, with a core electron taken out of one atom in a supercell of 60 atoms, and the valence electrons relaxed (ΔSCF). Our own script subtracts the reference crystal's result", "program": "VASP 6.6.1, with our DFT code and pydefect 0.10.1 for a charged supercell's images", "known_error": "Our only tests on halides were five lines of Cl, Br and I, whose shifts lay from 0.3 eV below rough measured ones to 1.7 above them, and in oxides with a gap most shifts were about 1 eV too high."}, "notes": ["The hole leaves the supercell charged. The screening part includes a correction of +0.54 eV for its periodic images, with the electrons' permittivity of 3.4 to 4.9 that our DFT code gives in r²SCAN.", "Counted from the valence band's top, as the known error's measurements of such crystals are too, a shift tells as much of that top as of the atom's charge. Counted from the Fermi level, as most spectra are, the line would lie higher by up to that top's real distance from the conduction band. The top is r²SCAN's, whose error differs between kinds of state, so a small shift between two crystals with unlike tops may be the functional's.", "A positive shift is a higher binding energy than the reference's. The initial-state part is from the level's depth in the ground state, and the screening part is positive where the hole is screened less well than in the reference. Satellites, vibrations and surfaces are left out.", "The level's depth is from the crystal's own cell, and the screening part from two runs of the supercell with the same settings, with the hole and without. There the hole's atom is a species of its own, and the others may have softer PAW files.", "The reference was calculated at its measured structure.", "The remaining notes are on the crystal's structure and ground state.", "The gap in r²SCAN is typically 20 to 30% too narrow, by our tests."], "structure": {"cell": {"a": 3.877, "b": 8.736, "c": 7.84}, "sites": [["La", "4c", 0, 0.2774, 0.25], ["C", "4a", 0, 0, 0], ["N", "8f", 0, 0.1316, 0.5525], ["F", "4c", 0, 0.5822, 0.25]], "relaxed_in": "r²SCAN", "starting_structure": "a calculated one from the Materials Project"}, "values": {"binding_energy_from_the_valence_band_top_eV": 396.4, "binding_energy_shift_eV": -0.77, "initial_state_part_eV": -2.47, "screening_part_eV": 1.71, "counted_from": "the valence band's top", "reference_counted_from": "the Fermi level"}, "ground_state": {"method": "r²SCAN", "program": "our DFT code", "energy_above_hull_meV_per_atom": 0, "magnetic_order": "none"}, "run_times": {"this_property": ["Our DFT code, r²SCAN DFPT permittivity and Born charges with their ground state (10 atoms, 80 k-points, further k-points of its own for the field's response): 11 s on 16 vCPUs (AMD EPYC).", "pydefect, image-charge correction: 2 s on 4 vCPUs (AMD EPYC).", "Its runs, timed or not, include those on its reference."]}}